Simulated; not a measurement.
{"formula": "Rb2KCrI6", "space_group": "R-3", "property": "orbital make-up of the electronic states", "method": {"name": "r²SCAN+U+rVV10 (U = 1 eV on Cr), with Löwdin's projections of the states", "program": "our DFT code", "known_error": "In our tests on eleven compounds of Cr to Ni, VASP's U, which acts on other orbitals than our DFT code's, gave the d states 1 to 9 points more of the valence edge, in one made the lowest empty state another band's, and moved the d states' centre up by up to 0.4 eV and the anion's p down by up to 0.6 in the five where those were compared, while another choice of orbitals often changes a share by 10 to 60% of itself."}, "notes": ["Our DFT code projects the states on free atoms' orbitals, made orthogonal by Löwdin's method, and our own script averages over energy, so counts and shares are approximate.", "A shell's centre is the mean energy of the middle 80% of its filled states, over all its element's atoms, and its marks are the means around their 10% and 90% points. Its count includes its share of the bonds, so a formally empty shell has one too.", "Energies are from the valence-band top, and states are counted down to −17 eV. A shell may have gaps between its marks, so its centre is a mean and needn't be a level. Weight in a distant band can pull a mark far out, and the centre too.", "The U lowers the filled states of the shell that it acts on and raises the empty ones, so these figures depend on its size.", "The shares of the highest filled and the lowest empty state are means over any states that are degenerate with them. Those within 0.3 eV can differ, since a flatter band nearby can outweigh that state.", "The rest of the states lies in shells that aren't named, such as most elements' outer s, or in no orbital, as between the atoms. Most metals' empty p shells aren't projected on, so their neighbours' counts and shares take in part of that weight.", "These states are calculated without spin–orbit coupling, which would split I 5p and Rb 4p.", "The remaining notes are on the crystal's structure and ground state.", "In our tests on five chlorides and bromides, the gap in r²SCAN with a U was up to 1.5 eV too narrow.", "With spin–orbit coupling a gap in r²SCAN+U+rVV10 is usually too narrow, so it needn't be nearer the real one than the gap without.", "r²SCAN+U+rVV10 can choose the wrong magnetic order, or give one to a crystal that really has none."], "structure": {"cell": {"a": 8.696, "c": 19.084}, "sites": [["Rb", "6c", 0, 0, 0.2526], ["K", "3a", 0, 0, 0], ["Cr", "3b", 0, 0, 0.5], ["I", "18f", 0.048, 0.4417, 0.2493]], "relaxed_in": "r²SCAN+U+rVV10 (U = 1 eV on Cr)", "starting_structure": "a calculated one from the Alexandria database"}, "values": {"filled_shells": {"Rb 4p": {"electrons_per_atom": 6.0, "centre_eV": -10.0, "lower_mark_eV": -10.1, "upper_mark_eV": -9.9}, "K 3p": {"electrons_per_atom": 6.0, "centre_eV": -13.0, "lower_mark_eV": -13.0, "upper_mark_eV": -12.8}, "Cr 3d": {"electrons_per_atom": 4.6, "centre_eV": -2.2, "lower_mark_eV": -3.0, "upper_mark_eV": -1.0}, "I 5p": {"electrons_per_atom": 5.5, "centre_eV": -1.24, "lower_mark_eV": -2.7, "upper_mark_eV": -0.2}}, "shares_within_0.3_eV_of_the_valence_band_top_percent": {"I 5p": 98, "Cr 3d": 1, "the rest": 1}, "shares_within_0.3_eV_of_the_conduction_band_bottom_percent": {"Cr 3d": 48, "I 5p": 45, "the rest": 6}, "shares_of_the_highest_filled_state_percent": {"I 5p": 99, "the rest": 1}, "shares_of_the_lowest_empty_state_percent": {"Cr 3d": 51, "I 5p": 38, "the rest": 10}, "other_spins_edge_below_the_valence_band_top_eV": 0.07, "other_spins_edge_above_the_conduction_band_bottom_eV": 1.88, "top_and_bottom_have_opposite_spins": false}, "ground_state": {"method": "r²SCAN+U+rVV10", "program": "our DFT code", "energy_above_hull_meV_per_atom": 39, "magnetic_order": "ferromagnetic"}, "notes_on_the_results": {"notes": ["The highest energy at which Rb 4p holds most of the states is −9.92 eV, and the next band begins 6.15 eV above that. The highest energy at which K 3p holds most of the states is −12.97 eV, and the next band begins 0.90 eV above that.", "The remaining notes are on the crystal's structure and ground state.", "The spins lie 8.1 Å or more apart and hardly couple, so they would be paramagnetic at all but the lowest temperatures."]}, "run_times": {"this_property": ["Our DFT code, r²SCAN+U+rVV10 single point with density of states (10 atoms, 4×4×4 k-mesh, 8×8×8 k-mesh for the density of states, spin-polarised): 93 s on 16 vCPUs (Intel Xeon)."]}}